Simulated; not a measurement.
{"formula": "Ce5Y2O13", "space_group": "R3m", "property": "effective masses", "method": {"name": "r²SCAN without spin–orbit coupling or phonons, as the bare bands' conductivity masses, averaged over each edge's carriers at 300 K", "program": "The DFT code and BoltzTraP2 26.3.1"}, "notes": ["A carrier's mass is the harmonic mean over directions.", "The distance to the next band is the least at one k-point, among the states within 0.1 eV of the edge.", "Values are capped at 50 mₑ. A heavier mass is only rough, and the interpolation's noise can make it far too light.", "Coordinates of k are in the reciprocal axes of the conventional cell.", "The remaining notes are on the crystal's structure and ground state.", "The gap in r²SCAN is typically 20 to 30% too narrow, by our tests."], "caution": "Some of these results are doubtful; see the notes after them.", "structure": {"cell": {"a": 3.808, "c": 66.497}, "sites": [["Ce", "3a", 0, 0, 0], ["Ce", "3a", 0, 0, 0.1433], ["Ce", "3a", 0, 0, 0.2857], ["Ce", "3a", 0, 0, 0.4289], ["Ce", "3a", 0, 0, 0.7144], ["Y", "3a", 0, 0, 0.5718], ["Y", "3a", 0, 0, 0.8548], ["O", "3a", 0, 0, 0.0348], ["O", "3a", 0, 0, 0.1066], ["O", "3a", 0, 0, 0.1782], ["O", "3a", 0, 0, 0.2445], ["O", "3a", 0, 0, 0.3204], ["O", "3a", 0, 0, 0.3922], ["O", "3a", 0, 0, 0.4637], ["O", "3a", 0, 0, 0.5401], ["O", "3a", 0, 0, 0.6066], ["O", "3a", 0, 0, 0.6777], ["O", "3a", 0, 0, 0.7493], ["O", "3a", 0, 0, 0.8209], ["O", "3a", 0, 0, 0.9635]], "relaxed_in": "r²SCAN", "starting_structure": "a calculated one from the Materials Project"}, "values": {"electron_mass_mₑ": 12, "electron_masses_by_direction_mₑ": {"in the ab plane": 7.9, "along c": "over 50"}, "electron_density_of_states_mass_mₑ": 13, "effective_density_of_conduction_states_at_300_K_per_cm3": 1.2e+21, "conduction_bottom_at": "zone-boundary point k = (0, 0.5, 1)", "distance_to_the_next_conduction_band_eV": 0.01, "hole_mass_mₑ": 7.2, "hole_masses_by_direction_mₑ": {"in the ab plane": 4.8, "along c": "over 50"}, "hole_density_of_states_mass_mₑ": 17, "effective_density_of_valence_states_at_300_K_per_cm3": 1.8e+21, "valence_top_at": "near k = (0.23, 0, 0.23)", "distance_to_the_next_valence_band_eV": 0.08}, "ground_state": {"method": "r²SCAN", "program": "dft", "energy_above_hull_meV_per_atom": 47, "magnetic_order": "none"}, "notes_on_the_results": {"notes": ["Electrons, whose edge lies at the zone-boundary point k = (0, 0.5, 1): 7.91 mₑ in the ab plane and over 58000 along c, with a harmonic mean of 11.9. Their density-of-states mass, with all bands and valleys, is 13.3 mₑ. At the edge's own wavevector, the next band lies 0.10 eV higher. Among the states within 0.1 eV of the edge, that vertical distance falls to about 0.01 eV.", "Holes, whose edge lies at a point near k = (0.23, 0, 0.23): 4.83 mₑ in the ab plane and 11000 along c, with a harmonic mean of 7.25. Their density-of-states mass, with all bands and valleys, is 17.3 mₑ. At the edge's own wavevector, the next band lies 0.22 eV lower. Among the states within 0.1 eV of the edge, that vertical distance falls to about 0.08 eV.", "The gap of these bands, 1.52 eV, is well under HSE06's with spin–orbit coupling, 2.61, so their edges may be other states than the real ones, or have other shapes.", "The conduction band may be cerium's 4f, which r²SCAN misplaces."], "on_the_method": {"known_error": "We have no test on bands as narrow as its electrons' and holes', whose masses depend strongly on the functional, and whose real carriers often hop as small polarons."}}, "run_times": {"this_property": ["r²SCAN single point with band energies, 2 runs (20 atoms, 49 k-points): 22 s (bands at 2 k-points) and 34 s (bands at 30 k-points) on 4 vCPUs (Intel Xeon).", "r²SCAN single point with band energies, 3 runs (20 atoms, 49 k-points): from 77 s (bands at 320 k-points) to 3.1 min (bands at 185 k-points) on 16 vCPUs (Intel Xeon), summing to 6.2 min.", "BoltzTraP2, band interpolation and Boltzmann transport (20 atoms, 14 bands, 175 irreducible k-points): 7 s on 4 vCPUs (AMD EPYC).", "Together these used 1.7 vCPU-hours."]}}